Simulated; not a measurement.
{"formula": "Y2Sc2Sn2O", "space_group": "I4/mmm", "property": "magnetic moments under pressure", "method": {"name": "r²SCAN, from cells of slightly less and more volume with the shape and atoms relaxed, at 0 K", "program": "dft", "known_error": "In our tests of r²SCAN on three strongly magnetic metals, the net moment's fall with pressure was within 12% of the measured one in two of them, but three times too small in YFe₂, and in 29 crystals whose d ln m/d ln V was 1 or more, another meta-GGA found no magnetic order in half, and typically differed by a factor of two in the rest."}, "notes": ["The values leave out spin–orbit coupling."], "caution": "The crystal's structure or ground state is in some doubt; see the notes after the results.", "values": {"log_moment_slope_with_log_volume": 0.79, "hydrostatic_bulk_modulus_GPa": 85.0}, "structure": {"cell": {"a": 4.368, "c": 16.248}, "sites": [["Y", "4e", 0, 0, 0.171], ["Sc", "4c", 0, 0.5, 0], ["Sn", "4e", 0, 0, 0.367], ["O", "2a", 0, 0, 0]], "relaxed_in": "r²SCAN", "starting_structure": "a calculated one from the Alexandria database"}, "ground_state": {"method": "r²SCAN", "program": "dft", "energy_above_hull_meV_per_atom": 8, "magnetic_order": "ferromagnetic"}, "notes_on_the_results": {"notes": ["With 2% less and more volume (steps of 0.02 in ln V), and the shape and atoms relaxed, in the same magnetic order, the pressure changes by +1.77 and −1.63 GPa, which is a bulk modulus of 85.0 GPa. Each 1% of volume changes a by 0.28% and c by 0.44%.", "The integral of the spin density's size, which is 0.27 μB per atom, changes by −1.46% when squeezed and by +1.71% when stretched, so d ln m/d ln V is 0.79. The net moment changes by −0.023 and +0.027 μB per formula unit.", "The remaining notes are on the crystal's structure and ground state.", "DFT often gives a metal weak moments that the real one lacks, so this one's may not be real."]}, "run_times": {"this_property": ["r²SCAN relaxation in a fixed cell, 5 runs (7 atoms, 576 k-points, spin-polarised): from 10 s (2 steps) to 61 s (4 steps) on 16 vCPUs (Intel Xeon), summing to 2.6 min."]}}